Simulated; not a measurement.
{"formula": "NbFeSb", "space_group": "F-43m", "property": "relaxed structure and ground state", "method": {"name": "revPBE+D3", "program": "dft", "in_general": "The crystal is relaxed with density functional theory in a plane-wave PAW code, using revPBE+D3, with spin. That is revPBE, a GGA functional, with the D3(BJ) correction for dispersion forces. DFT starts from a learned potential's guess (PET-MAD or PET-OMat) where that lies near the starting structure, and from the starting structure too where the guess goes far. A few collinear magnetic orders are tried wherever a moment survives, and the relaxation keeps the starting symmetry unless such an order lowers it. All this is at 0 K, for perfectly ordered crystals, without zero-point energy, spin–orbit coupling or a Hubbard U."}, "structure": {"cell": {"a": 5.866}, "sites": [["Nb", "4a", 0, 0, 0], ["Fe", "4c", 0.25, 0.25, 0.25], ["Sb", "4b", 0.5, 0.5, 0.5]], "relaxed_in": "revPBE+D3", "starting_structure": "a calculated one from the Materials Project", "before_relaxation": {"space_group": "F-43m", "cell": {"a": 5.941}, "sites": [["Nb", "4a", 0, 0, 0], ["Fe", "4c", 0.25, 0.25, 0.25], ["Sb", "4b", 0.5, 0.5, 0.5]]}}, "values": {"volume_Å3_per_atom": 16.82, "density_g_per_cm3": 8.9, "formation_energy_eV_per_atom": -0.404, "band_gap_eV": 0.54, "least_direct_gap_eV": 1.26, "magnetic_order": "none"}, "notes_on_the_results": {"notes": ["Relaxed NbFeSb: space group F-43m, 3 atoms in the primitive cell, 16.82 Å³ per atom, 8.90 g/cm³", "Neighbours: Nb has 4 Fe at 2.54 Å and 6 Sb at 2.93 Å. Fe has 4 Sb at 2.54 Å and 4 Nb at 2.54 Å. Sb has 4 Fe at 2.54 Å and 6 Nb at 2.93 Å.", "Formation energy: −0.404 eV per atom, from bcc Nb (space group Im-3m), ferromagnetic bcc Fe (space group Im-3m) and rhombohedral Sb (space group R-3m).", "Magnetism: no moments survive from a start with parallel spins.", "Band gap (revPBE+D3): 0.54 eV, indirect, from L to X. The least direct gap is 1.26 eV, at X."]}, "run_times": {"this_calculation": ["revPBE+D3 single point, 3 runs (3 atoms): from 5 s (1,024 k-points) to 6 s (6×6×6 k-mesh, spin-polarised) on 4 vCPUs, summing to 16 s.", "revPBE+D3 relaxation (3 atoms, 7×7×7 k-mesh, 6 steps): 5 s on 4 vCPUs (AMD EPYC).", "revPBE+D3 single point with band energies, 2 runs (3 atoms, 432 k-points): 4 s (bands at 98 k-points) and 4 s (bands at 20 k-points) on 4 vCPUs.", "s-dftd3, D3 dispersion energies at several volumes (3 atoms): 1 s on 4 vCPUs (AMD EPYC).", "Together these used 2.0 vCPU-minutes."]}}